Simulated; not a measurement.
{"stack_from_the_bottom_up": "Ru(0001) | about 7.5 C atoms per nm² | Rh(111)", "subject": "The electrical resistance and the adhesion of a join that holds foreign atoms, such as an etch, a precursor or the air leaves, as at the floor of a via in a chip's wiring.", "series": ["Ru(0001) | about 7.5 C atoms per nm² | another conductor (what changes is that conductor, and with it the match of the lattices)", "Rh(111) | about 7.5 C atoms per nm² | another conductor (what changes is that conductor, and with it the match of the lattices)", "About 7.5 foreign atoms per nm² between Ru(0001) and Rh(111) (what changes is their element)"], "method": {"structure": "Plane-wave PAW r²SCAN in our DFT code, at 0 K, with a smooth cutoff centred on 450 eV and no spin–orbit coupling. The slab has 94 atoms and 57 Å², with vacuum beyond it and a dipole correction. Its crystals share one plane lattice, at which each bulk was relaxed along the normal. Each lead's outer planes keep that bulk's spacing, and the upper ones move as one block. The rest was relaxed with 12 k-points in the plane and 0.2 eV of Gaussian smearing, without spin.", "search": "The learned potentials PET-MAD-XS and PET-MAD proposed forms, in 1,305 relaxations and short anneals. Those varied each crystal's translation and twin, the foreign atoms' places, and the number of each lead's atoms at its face (by whole formula units), which come from or go to its bulk. The first, independent searches ended 0.00, 0.02, 0.02 and 0.02 J/m² over PET-MAD's lowest, and others went on from their forms, so a lower one may well exist. r²SCAN relaxed 12 forms, and the lowest that kept both leads' crystals whole is given. The faces, their orientation and the repeat were chosen, and the foreign atoms were kept at the join and from forming a gas's molecules, so their loss wasn't tried.", "resistance": "Landauer transmission at zero bias between two semi-infinite perfect crystals, from plane-wave PAW DFT in our DFT code, in r²SCAN, PBEsol and LAK (the meta-GGA of Lebeda, Aschebrock and Kümmel), all on one structure. The junction's potential comes from a slab of 184 atoms, with about 15 Å or more of each crystal, k-points that span 38 Å or more, a Gaussian smearing of 0.1 eV and no search for lower electronic states. Each crystal's potential comes from a bulk run of its own. The plane waves fade out smoothly around 450 eV in r²SCAN, 390 eV in PBEsol and 570 eV in LAK. The conductance per area, G, is averaged over the electrons' energies at 300 K, with the atoms at rest, and is summed over 100 inequivalent k-points in r²SCAN, on a fixed mesh of 14×14. With G₁ and G₂ the perfect crystals' ballistic conductances, the specific resistance is 1/G − (1/G₁ + 1/G₂)/2, a formula that takes the arriving electrons' directions to be randomised. 1 fΩ m² is 10⁻¹⁵ Ω m².", "adhesion": "The work of separation is the least that was found for a cut at the join, with the foreign atoms free to take any place on either face, so a fast crack may need more. The leads' atoms only relax after each such move, though that can rebuild a face. None comes from or goes to the bulk on parting, so the faces keep any vacancies of the join. The potentials relaxed 864 partings, and r²SCAN their best 6. Those came from two independent searches, whose works agreed within 0.01 J/m². They tried other places for the foreign atoms only in cuts that ran among them or within about a plane of the nearest, though then from any depth, and only relaxed the other cuts. Each half keeps the stack's plane lattice, and was shaken and relaxed by r²SCAN, with no other search for reconstructions. The energies are single points with 28 k-points and 0.15 eV of smearing, extrapolated to none, each with a search for lower electronic states, which tries other magnetic orders in r²SCAN only. PBEsol and RPBE use r²SCAN's structures, scaled evenly to their own mean volume of the two leads."}, "checks_and_errors": {"resistance": "This method missed its lab check. On sharp joins of 27 pairs of elemental metals, the main method differed from the resistances measured in cold, mostly sputtered multilayers by a factor of 1.8 on average, with 16 too high, and several off by over threefold. A magnet counted by a quarter of the sum of its two spins' resistances. Without the 4 pairs that mix most in those samples the mean factor was 1.6. Where two pairs' measurements differ by over 75%, it ordered them rightly 83% of the time. Through a layer of h-BN it was many orders of magnitude under the one measurement, whose transferred sheet may not have been in clean contact. We found no usable measurement for a conducting liner, a residue or a compound's join. As a second code, SIESTA with TBtrans repeated 88 of our smaller junctions in PBEsol, on the same structures and by the same formula. Of those, 53 had a liner or residue, and 81 were drawn at random. It gave no result on 2 more. It hadn't finished 2 more. Our DFT code's whole resistance differed from SIESTA's by a median 1.9%, and by at most 17%.", "adhesion": "Works of adhesion missed our lab check, on 12 similar pairs, nearly all with Cu. Clean cells at 0 K differed from the measurements, most of which were made hot, by 99% of their size on average (10 too high).", "our_tests_of_these_stacks": "In 12 stacks, longer leads with refined k-points moved the resistance by under 4%, but by 9% through graphene. In eight, denser k-points moved the work by under 1%. The structure is far less sure. Nearly tied forms have differed twofold in resistance. In ten such joins a repeat of 1.6 to 2 times the area, with nearly the same amount, changed the resistance by a median 11% and by up to 33%. It changed the work by a median 11% and by up to 43%, except that the weakest join's doubled. Those changes include any misses of the searches. In 12 drawn at random, a search of twice the effort from another seed ended over 0.01 J/m² lower twice and higher twice, by up to 0.09 J/m² (about 4% of a typical work). ", "limits": "A join with foreign atoms is in the lowest form that was found with the conductors' faces free to rearrange, and not as a process would leave it. Leads of one conductor are aligned or twinned, so their clean join has no ordinary grain boundary and little or no resistance, whereas two conductors' has its own. The repeat is too small for wide islands. Semilocal functionals can make an oxide or a halide conduct too well."}, "layers_in_r²SCAN": {"lower Ru": {"crystal": "hcp", "surface_cells": 9, "principal_strains_in_the_plane_percent": [-0.3, -0.3], "strain_along_the_normal_percent": 0.2}, "C": {"atoms": {"C": 4}, "atoms_per_nm2": 7.1, "range_of_their_heights_A": 2.53}, "upper Rh": {"crystal": "fcc", "surface_cells": 9, "principal_strains_in_the_plane_percent": [0.3, 0.3], "strain_along_the_normal_percent": -0.2, "least_angle_between_its_closest_rows_and_those_of_the_crystal_below_deg": 0}, "atoms_added_to_the_lower_and_the_upper_lead's_perfect_face": [0, 0]}, "resistance": {"by_method": {"r²SCAN": {"specific_resistance_fOhm_m2": 0.528, "conductance_per_fOhm_m2": 0.9524, "perfect_crystal's_ballistic_conductance_per_fOhm_m2": {"lower Ru": 1.71, "upper Rh": 2.18}, "percent_of_channels_reflected": {"lower Ru": 44.4, "upper Rh": 56.2}, "percent_that_must_reflect_for_want_of_a_channel_at_the_same_wavevector_of_this_cell": {"lower Ru": 0.0, "upper Rh": 22.0}, "change_in_the_resistance_on_every_other_k_point_percent": 0.3}, "PBEsol": {"specific_resistance_fOhm_m2": 0.522, "conductance_per_fOhm_m2": 0.9568, "perfect_crystal's_ballistic_conductance_per_fOhm_m2": {"lower Ru": 1.7, "upper Rh": 2.17}, "percent_of_channels_reflected": {"lower Ru": 43.9, "upper Rh": 55.9}, "percent_that_must_reflect_for_want_of_a_channel_at_the_same_wavevector_of_this_cell": {"lower Ru": 0.0, "upper Rh": 22.0}, "change_in_the_resistance_on_every_other_k_point_percent": 0.9}, "LAK": {"specific_resistance_fOhm_m2": 0.538, "conductance_per_fOhm_m2": 0.9488, "perfect_crystal's_ballistic_conductance_per_fOhm_m2": {"lower Ru": 1.73, "upper Rh": 2.21}, "percent_of_channels_reflected": {"lower Ru": 45.0, "upper Rh": 57.1}, "percent_that_must_reflect_for_want_of_a_channel_at_the_same_wavevector_of_this_cell": {"lower Ru": 1.0, "upper Rh": 22.0}, "change_in_the_resistance_on_every_other_k_point_percent": 1.0}}, "range_across_methods_as_percent_of_their_mean": 3.2, "what_it_adds_to_a_via_of_10_by_10_nm_in_r²SCAN_ohm": 5.28}, "adhesion": {"the weakest cut": {"work_of_separation_J_m2": {"r²SCAN": 3.72, "PBEsol": 4.22, "RPBE": 2.97}, "C_atoms_on_each_half": {"lower": 1, "upper": 3}, "outer_layers_of_each_relaxed_half_ending_at_its_face": {"lower": "9 Ru / 9 Rh / 1 C", "upper": "9 Rh / 9 Rh / 3 C"}, "work_functions_of_the_parted_faces_in_r²SCAN_eV": {"lower half": 5.19, "upper half": 5.73}}}, "other_low_forms": [{"r²SCAN_energy_over_the_given_form_J_m2": 0.017, "r²SCAN_specific_resistance_fOhm_m2": 0.55}, {"r²SCAN_energy_over_the_given_form_J_m2": 0.018, "r²SCAN_specific_resistance_fOhm_m2": 0.52}], "with_copper_for_comparison": {"Cu(111) | about 7.5 C atoms per nm² | Cu(111)": {"specific_resistance_fOhm_m2": {"r²SCAN": 0.567, "PBEsol": 0.557, "LAK": 0.581}, "work_of_separation_J_m2": {"r²SCAN": 2.4, "PBEsol": 2.69, "RPBE": 1.56}}}, "bonds_and_charges_in_r²SCAN": {"C": {"its_atoms": {"C": {"atoms": 4, "mean_bader_charge_e": -0.7, "mean_hirshfeld_moment_muB": 0.0}}, "their_neighbours": {"C-C": {"shortest_A": 2.98}, "C-Ru": {"shortest_A": 1.96, "within_2.65_A": {"for_each_atom": 2.2, "mean_A": 2.02}}, "C-Rh": {"shortest_A": 1.96, "within_2.62_A": {"for_each_atom": 3.8, "mean_A": 2.02}}}, "the_leads'_atoms_within_its_range_of_heights": {"Rh": {"atoms": 9, "mean_bader_charge_e": 0.09, "mean_hirshfeld_moment_muB": -0.03}}, "the_leads'_atoms_that_it_touches_beyond_that_range": {"Ru": {"atoms": 9, "mean_bader_charge_e": 0.18, "mean_hirshfeld_moment_muB": 0.0}, "Rh": {"atoms": 3, "mean_bader_charge_e": 0.1, "mean_hirshfeld_moment_muB": -0.07}}}, "the leads' deeper relaxed planes": {"lower Ru": {"Ru": {"atoms": 18, "mean_bader_charge_e": 0.01, "mean_hirshfeld_moment_muB": 0.0}}, "upper Rh": {"Rh": {"atoms": 15, "mean_bader_charge_e": 0.0, "mean_hirshfeld_moment_muB": -0.1}}}, "net_bader_charge_e_per_nm2": {"C": -5.0}}, "notes": ["From the bottom up, the repeat's layers of atoms around the C are 9 Ru / 9 Ru / 3 C / 9 Rh / 1 C / 9 Rh / 9 Rh, with 2.1, 1.2, 1.2, 1.3, 1.0 and 2.2 Å between their mean heights. The plane there that the fewest bonds between the leads' atoms cross has 61% as many as in the lower crystal, counting a bond as fading from 2.77 to 3.09 Å.", "r²SCAN found moments of up to 0.4 μB in the stack and 0.5 μB in the upper half, counting the slab's far faces. The other methods' single points lost them, so those moments may be an artefact of r²SCAN."], "structure": {"about": "The relaxed slab. Its first 18 atoms and its next 18 are perfect crystal, which the lower and the upper lead continue.", "cell_A": [[8.0875, 0.0, 0.0], [-4.0438, 7.004, 0.0], [0.0, 0.0, 33.0]], "atoms_A": [["Ru", 0.0, 0.0, 8.635], ["Ru", -1.348, 2.335, 8.635], ["Ru", -2.696, 4.669, 8.635], ["Ru", 2.696, 0.0, 8.635], ["Ru", 1.348, 2.335, 8.635], ["Ru", 0.0, 4.669, 8.635], ["Ru", 5.392, 0.0, 8.635], ["Ru", 4.044, 2.335, 8.635], ["Ru", 2.696, 4.669, 8.635], ["Ru", -2.696, 6.226, 6.5], ["Ru", 0.0, 1.556, 6.5], ["Ru", -1.348, 3.891, 6.5], ["Ru", 0.0, 6.226, 6.5], ["Ru", 2.696, 1.556, 6.5], ["Ru", 1.348, 3.891, 6.5], ["Ru", 2.696, 6.226, 6.5], ["Ru", 5.392, 1.556, 6.5], ["Ru", 4.044, 3.891, 6.5], ["Rh", 5.383, 3.12, 24.139], ["Rh", -0.009, 3.12, 24.139], ["Rh", 2.687, 3.12, 24.139], ["Rh", 4.035, 0.785, 24.139], ["Rh", 6.731, 0.785, 24.139], ["Rh", 1.339, 0.785, 24.139], ["Rh", -1.357, 5.454, 24.139], ["Rh", 1.339, 5.454, 24.139], ["Rh", 4.035, 5.454, 24.139], ["Rh", 4.035, 2.342, 26.329], ["Rh", -1.357, 2.342, 26.329], ["Rh", 1.339, 2.342, 26.329], ["Rh", 2.687, 0.007, 26.329], ["Rh", 5.383, 0.007, 26.329], ["Rh", -0.009, 0.007, 26.329], ["Rh", -2.705, 4.676, 26.329], ["Rh", -0.009, 4.676, 26.329], ["Rh", 2.687, 4.676, 26.329], ["Ru", -2.764, 6.191, 15.019], ["Ru", 0.048, 1.528, 15.038], ["Ru", -1.339, 3.953, 15.036], ["Ru", 0.048, 6.197, 15.018], ["Ru", 2.691, 1.629, 15.018], ["Ru", 1.295, 3.863, 15.041], ["Ru", 2.694, 6.283, 15.041], ["Ru", 5.34, 1.516, 15.037], ["Ru", 4.133, 3.839, 15.021], ["Ru", -0.004, 0.001, 12.933], ["Ru", -1.347, 2.333, 12.873], ["Ru", -2.691, 4.667, 12.923], ["Ru", 2.693, 0.0, 12.868], ["Ru", 1.344, 2.337, 12.933], ["Ru", 0.003, 4.668, 12.931], ["Ru", 5.393, -0.002, 12.931], ["Ru", 4.048, 2.33, 12.923], ["Ru", 2.699, 4.666, 12.872], ["Ru", -2.699, 6.226, 10.754], ["Ru", 0.001, 1.556, 10.756], ["Ru", -1.346, 3.893, 10.757], ["Ru", 0.001, 6.225, 10.757], ["Ru", 2.694, 1.559, 10.754], ["Ru", 1.347, 3.891, 10.759], ["Ru", 2.696, 6.227, 10.76], ["Ru", 5.392, 1.554, 10.758], ["Ru", 4.046, 3.889, 10.757], ["Rh", 4.07, 5.47, 17.49], ["Rh", -1.396, 5.414, 17.442], ["Rh", 1.345, 5.45, 17.426], ["Rh", 2.69, 3.081, 17.492], ["Rh", 5.355, 3.135, 17.504], ["Rh", 0.032, 3.116, 17.477], ["Rh", 1.293, 0.811, 17.465], ["Rh", 4.049, 0.838, 17.441], ["Rh", 6.754, 0.75, 17.478], ["Rh", -0.009, 4.596, 19.809], ["Rh", 2.715, 4.66, 19.786], ["Rh", 5.353, 4.659, 19.754], ["Rh", 6.722, 2.348, 19.761], ["Rh", 1.343, 2.353, 19.725], ["Rh", 4.036, 2.376, 19.753], ["Rh", 5.453, 0.047, 19.809], ["Rh", 8.071, -0.003, 19.724], ["Rh", 2.607, 0.053, 19.822], ["Rh", -1.363, 3.901, 21.976], ["Rh", 1.346, 3.895, 21.977], ["Rh", 4.039, 3.891, 21.98], ["Rh", 5.377, 1.562, 21.976], ["Rh", -0.006, 1.558, 21.957], ["Rh", 2.69, 1.567, 21.978], ["Rh", -0.009, 6.23, 22.012], ["Rh", 2.69, 6.225, 21.977], ["Rh", -2.71, 6.223, 21.979], ["C", -0.03, 6.245, 18.727], ["C", 2.651, 0.025, 16.196], ["C", 6.725, 2.342, 16.265], ["C", 2.778, 4.622, 16.206]]}, "run_times": ["r²SCAN relaxation of a bulk crystal, in our DFT code, 2 runs (1 to 2 atoms): 4 to 7 s each on 8 vCPUs (AMD EPYC).", "r²SCAN relaxation of the bulk crystals on their common plane lattice, in our DFT code (1 atoms): 18 s on 16 vCPUs (Intel Xeon 6975P-C).", "search for the stack's forms with the learned potentials PET-MAD-XS and PET-MAD, 7 runs (94 atoms): 853 to 1,184 s each on 16 vCPUs (AMD EPYC, Intel Xeon).", "r²SCAN relaxation of the stack, in our DFT code, 12 runs (94 atoms): 189 to 828 s each on 16 vCPUs (AMD EPYC, Intel Xeon).", "r²SCAN single point, in our DFT code, 5 runs (39 to 94 atoms): 1,032 to 6,229 s each on 16 vCPUs (AMD EPYC, Intel Xeon).", "search for the weakest cut with the learned potentials PET-MAD-XS and PET-MAD, 2 runs (94 atoms): 185 to 244 s each on 16 vCPUs (AMD EPYC).", "r²SCAN relaxation of one of the parted halves, in our DFT code, 12 runs (37 to 57 atoms): 49 to 172 s each on 16 vCPUs (AMD EPYC, Intel Xeon).", "PBEsol relaxation of a bulk crystal, in our DFT code, 2 runs (1 to 2 atoms): 9 to 10 s each on 8 vCPUs (AMD EPYC).", "PBEsol single point, in our DFT code, 2 runs (39 to 55 atoms): 130 to 363 s each on 16 vCPUs (AMD EPYC, Intel Xeon).", "RPBE relaxation of a bulk crystal, in our DFT code, 2 runs (1 to 2 atoms): 6 to 7 s each on 8 vCPUs (AMD EPYC).", "RPBE single point, in our DFT code, 2 runs (39 to 55 atoms): 206 to 1,159 s each on 16 vCPUs (Intel Xeon).", "PBEsol single point, in our DFT code (94 atoms): 20 s on one H100.", "RPBE single point, in our DFT code (94 atoms): 32 s on one H100.", "r²SCAN transmission in our DFT code, 3 runs (184 atoms): 1,488 to 7,939 s each on 32 vCPUs (AMD EPYC, Intel Xeon).", "PBEsol transmission in our DFT code (184 atoms): 1,167 s on 32 vCPUs (AMD EPYC).", "LAK transmission in our DFT code (184 atoms): 1,573 s on 32 vCPUs (AMD EPYC)."]}